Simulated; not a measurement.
{"formula": "SrZn2SnGe", "space_group": "I4mm", "property": "Mössbauer parameters", "of": {"nucleus": "119Sn"}, "method": {"name": "r²SCAN", "program": "dft", "known_error": "In our tests its isomer shifts missed 27 measured ones by 0.12 mm/s on average, and its splittings were typically a quarter off, and too large for tin(II)."}, "notes": ["The parameters are for atoms at rest. Velocities are for the γ ray of 23.87 keV. The splitting has the sign of eQVzz, for the excited level's tabulated quadrupole moment Q of −132 mb (Stone, IAEA, INDC(NDS)-0833, 2021).", "The isomer shift is against CaSnO₃ or SnO₂, from the density at the nucleus by a straight line that is fitted to the measured shifts of 27 sites. How well it ranks similar crystals hasn't been tested.", "Spin–orbit coupling is left out, which can move the gradients at and beside Sn. In our tests it moved some heavy elements' by next to nothing, and Bi's in Bi₂Se₃ by over half."], "structure": {"cell": {"a": 4.534, "c": 10.942}, "sites": [["Sr", "2a", 0, 0, 0], ["Zn", "4b", 0, 0.5, 0.2373], ["Sn", "2a", 0, 0, 0.3732], ["Ge", "2a", 0, 0, 0.6196]], "relaxed_in": "r²SCAN", "starting_structure": "a calculated one from the Open Quantum Materials Database"}, "values": {"sites": {"Sn": {"isomer_shift_mm_per_s": 1.8, "quadrupole_splitting_mm_per_s": -0.92, "Vzz_1e21_V_per_m2": 11.1, "asymmetry": 0, "Vzz_axis": "along c (towards a neighbouring Ge)"}}}, "ground_state": {"method": "r²SCAN", "program": "dft", "energy_above_hull_meV_per_atom": 33, "magnetic_order": "none"}, "notes_on_the_results": {"notes": ["By Löwdin's projections, Sn's valence shell holds 1.45 s and 3.48 p electrons, of which the p orbital along the axis of Vzz holds 0.98 electrons, and the two across it 1.25 each on average. These counts move charge from anions to cations, so they compare only between sites with like neighbours, and to about 0.03 electron. In our tests such counts followed large changes of a gradient, but not always those of about 10%. In a few test crystals an s electron was worth about +3.6 mm/s of shift, and a p electron −0.4."]}, "run_times": {"this_property": ["r²SCAN single point with electric field gradients (5 atoms, 3,888 k-points): 14 s on 16 vCPUs (AMD EPYC).", "r²SCAN single point with electric field gradients (5 atoms, 1,600 k-points): 25 s on 4 vCPUs (AMD EPYC).", "r²SCAN single point (5 atoms, 864 k-points): 26 s on 4 vCPUs (AMD EPYC).", "Together these used 7.1 vCPU-minutes."]}}